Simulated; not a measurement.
{"material": "amorphous Sr₀.₉Al₀.₁O₁.₀₅ on GaN", "family": "amorphous insulators on GaN and silicon carbide", "design": {"channel": "GaN", "host": "Sr", "guest": "Al", "share": 0.1, "nitrogen": 0}, "what": "one periodic stack of amorphous Sr₀.₉Al₀.₁O₁.₀₅ and GaN(0001), with two interfaces", "formula": "Al6Ga120Sr49H18N120O67", "method": "Quenched from the melt with the learned potential PET-MAD, and partly relaxed in r²SCAN with the channel's inner planes held. The barriers use this stack's line-up, HSE06 edges for the channel, and dielectric-dependent PBE0 edges for the vibrating glass. The channel is two mirrored halves, whose backs are capped with hydrogen and face each other across a gap.", "check_against_measurements": {"summary": "Barriers for holes were compared with 18 photoemission values from three groups, mostly of simple oxides on GaN. A change of insulator within one group's values was 0.63 eV off, against 1.03 eV for predicting no change, but among the metal oxides alone it was hardly better than predicting no change. Barriers for electrons failed the same check (1.6 eV off, no better than no change), and oxynitrides, the interface's own dipole and the other properties are unchecked.", "properties": {"barrier for holes": {"bar": "missed, with an error in a change of 0.63 eV, where 0.5 was allowed and predicting no change gives 1.03", "least_change_taken_as_resolved": "0.65 eV"}}, "failed": {"barrier for electrons": "an error in a change of 1.63 eV, against a bar of 0.50 and 1.60 for predicting no change"}}, "known_limit": "Against 12 measured cases on GaN and SiC, ten of this method's conduction edges were within about 0.8 eV, as often high as low. MgO's was about 3 eV too low, and that of an oxide of Al and Ti 1.5 eV too high. So a change in the barrier for electrons between insulators was no better than predicting none.", "caveats": ["By our own rule, a cell is partly crystallised if its cations' strongest Bragg peak is over half a perfect crystal's. Glassy ones have 0.15 to 0.4 of it, and some lie between.", "The hybrid's gaps of these glasses can miss those of real films by about 2 eV either way. Silica's is 9.9 eV against a measured 8.9 (Afanas'ev and Stesmans, 2000), and MgO's barriers on GaN are 2.3 eV for holes and 0.1 for electrons, against a measured 1.2 and 2.8 (Supardan and colleagues, 2019)."], "quench_ps": 13.8, "partly_crystallised": false, "strongest_bragg_peak_of_the_cations": 0.245, "barriers_ev": {"electrons": 1.399, "holes": -0.042}, "r2scan_gap_at_one_k_point_ev": 1.236, "largest_force_left_ev_angstrom": 0.108, "structure_from_learned_potential": {"lattice_angstrom": [[9.567, 5.524, 0.0], [-9.567, 5.524, 0.0], [0.0, 0.0, 52.61]], "sites_fractional": [["Ga", 0.0061, 0.5041, 0.536], ["Ga", 0.1724, 0.8605, 0.533], ["Ga", 0.9988, 0.9987, 0.5217], ["Ga", 0.1593, 0.3266, 0.5341], ["Ga", 0.3341, 0.6704, 0.5273], ["Ga", 0.3156, 0.1475, 0.5327], ["Ga", 0.4896, 0.4968, 0.5376], ["Ga", 0.6752, 0.8268, 0.5364], ["Ga", 0.5005, 0.9993, 0.5343], ["Ga", 0.6611, 0.3346, 0.5362], ["Ga", 0.8436, 0.668, 0.5335], ["Ga", 0.8302, 0.1682, 0.5338], ["N", 0.1687, 0.6806, 0.523], ["N", 0.3425, 0.0022, 0.5185], ["N", 0.1658, 0.1674, 0.5186], ["N", 0.3265, 0.4982, 0.5215], ["N", 0.5088, 0.8328, 0.5222], ["N", 0.487, 0.3271, 0.5239], ["N", 0.6665, 0.6579, 0.5227], ["N", 0.8302, 0.999, 0.5206], ["N", 0.6642, 0.1688, 0.5219], ["N", 0.8348, 0.4959, 0.5223], ["N", 0.0009, 0.8329, 0.5182], ["N", 0.9985, 0.3351, 0.5215], ["Ga", 0.1646, 0.6679, 0.4841], ["Ga", 0.335, 0.0005, 0.4828], ["Ga", 0.1702, 0.1703, 0.482], ["Ga", 0.3334, 0.4981, 0.4839], ["Ga", 0.5032, 0.8356, 0.4841], ["Ga", 0.4991, 0.333, 0.4856], ["Ga", 0.6662, 0.6649, 0.4853], ["Ga", 0.8288, 0.0, 0.483], ["Ga", 0.6659, 0.1679, 0.4848], ["Ga", 0.833, 0.498, 0.485], ["Ga", 0.9997, 0.8297, 0.4818], ["Ga", 0.9996, 0.3337, 0.4846], ["N", 0.0, 0.5, 0.4718], ["N", 0.1667, 0.8333, 0.4718], ["N", 0.0, 0.0, 0.4718], ["N", 0.1667, 0.3333, 0.4718], ["N", 0.3333, 0.6667, 0.4718], ["N", 0.3333, 0.1667, 0.4718], ["N", 0.5, 0.5, 0.4718], ["N", 0.6667, 0.8333, 0.4718], ["N", 0.5, 0.0, 0.4718], ["N", 0.6667, 0.3333, 0.4718], ["N", 0.8333, 0.6667, 0.4718], ["N", 0.8333, 0.1667, 0.4718], ["Ga", 0.0, 0.5, 0.4346], ["Ga", 0.1667, 0.8333, 0.4346], ["Ga", 0.0, 0.0, 0.4346], ["Ga", 0.1667, 0.3333, 0.4346], ["Ga", 0.3333, 0.6667, 0.4346], ["Ga", 0.3333, 0.1667, 0.4346], ["Ga", 0.5, 0.5, 0.4346], ["Ga", 0.6667, 0.8333, 0.4346], ["Ga", 0.5, 0.0, 0.4346], ["Ga", 0.6667, 0.3333, 0.4346], ["Ga", 0.8333, 0.6667, 0.4346], ["Ga", 0.8333, 0.1667, 0.4346], ["N", 0.1667, 0.6667, 0.4224], ["N", 0.3333, 1.0, 0.4224], ["N", 0.1667, 0.1667, 0.4224], ["N", 0.3333, 0.5, 0.4224], ["N", 0.5, 0.8333, 0.4224], ["N", 0.5, 0.3333, 0.4224], ["N", 0.6667, 0.6667, 0.4224], ["N", 0.8333, 1.0, 0.4224], ["N", 0.6667, 0.1667, 0.4224], ["N", 0.8333, 0.5, 0.4224], ["N", 0.0, 0.8333, 0.4224], ["N", 1.0, 0.3333, 0.4224], ["Ga", 0.1667, 0.6667, 0.3852], ["Ga", 0.3333, 1.0, 0.3852], ["Ga", 0.1667, 0.1667, 0.3852], ["Ga", 0.3333, 0.5, 0.3852], ["Ga", 0.5, 0.8333, 0.3852], ["Ga", 0.5, 0.3333, 0.3852], ["Ga", 0.6667, 0.6667, 0.3852], ["Ga", 0.8333, 1.0, 0.3852], ["Ga", 0.6667, 0.1667, 0.3852], ["Ga", 0.8333, 0.5, 0.3852], ["Ga", 0.0, 0.8333, 0.3852], ["Ga", 1.0, 0.3333, 0.3852], ["N", 0.0, 0.5, 0.373], ["N", 0.1667, 0.8333, 0.373], ["N", 0.0, 0.0, 0.373], ["N", 0.1667, 0.3333, 0.373], ["N", 0.3333, 0.6667, 0.373], ["N", 0.3333, 0.1667, 0.373], ["N", 0.5, 0.5, 0.373], ["N", 0.6667, 0.8333, 0.373], ["N", 0.5, 0.0, 0.373], ["N", 0.6667, 0.3333, 0.373], ["N", 0.8333, 0.6667, 0.373], ["N", 0.8333, 0.1667, 0.373], ["Ga", 0.0, 0.5, 0.3358], ["Ga", 0.1667, 0.8333, 0.3358], ["Ga", 0.0, 0.0, 0.3358], ["Ga", 0.1667, 0.3333, 0.3358], ["Ga", 0.3333, 0.6667, 0.3358], ["Ga", 0.3333, 0.1667, 0.3358], ["Ga", 0.5, 0.5, 0.3358], ["Ga", 0.6667, 0.8333, 0.3358], ["Ga", 0.5, 0.0, 0.3358], ["Ga", 0.6667, 0.3333, 0.3358], ["Ga", 0.8333, 0.6667, 0.3358], ["Ga", 0.8333, 0.1667, 0.3358], ["N", 0.1667, 0.6667, 0.3237], ["N", 0.3333, 1.0, 0.3237], ["N", 0.1667, 0.1667, 0.3237], ["N", 0.3333, 0.5, 0.3237], ["N", 0.5, 0.8333, 0.3237], ["N", 0.5, 0.3333, 0.3237], ["N", 0.6667, 0.6667, 0.3237], ["N", 0.8333, 1.0, 0.3237], ["N", 0.6667, 0.1667, 0.3237], ["N", 0.8333, 0.5, 0.3237], ["N", 0.0, 0.8333, 0.3237], ["N", 1.0, 0.3333, 0.3237], ["H", 0.3333, 1.0, 0.3043], ["H", 0.1667, 0.1667, 0.3043], ["H", 0.3333, 0.5, 0.3043], ["H", 0.5, 0.8333, 0.3043], ["H", 0.6667, 0.6667, 0.3043], ["H", 0.6667, 0.1667, 0.3043], ["H", 0.8333, 0.5, 0.3043], ["H", 0.0, 0.8333, 0.3043], ["H", 1.0, 0.3333, 0.3043], ["Ga", 0.0023, 0.4949, 0.9994], ["Ga", 0.1635, 0.8259, 0.9975], ["Ga", 0.9874, 0.984, 0.0025], ["Ga", 0.1732, 0.3314, 1.0], ["Ga", 0.3344, 0.672, 0.9986], ["Ga", 0.3286, 0.1588, 0.9983], ["Ga", 0.5057, 0.5098, 0.0002], ["Ga", 0.6875, 0.83, 0.001], ["Ga", 0.5078, 0.9982, 0.0074], ["Ga", 0.6585, 0.3349, 0.997], ["Ga", 0.8379, 0.6817, 0.0018], ["Ga", 0.8406, 0.1687, 0.9988], ["N", 0.1651, 0.6642, 0.0119], ["N", 0.3357, 0.9934, 0.0112], ["N", 0.161, 0.1565, 0.0114], ["N", 0.335, 0.5044, 0.0116], ["N", 0.5137, 0.832, 0.0115], ["N", 0.4926, 0.3319, 0.0113], ["N", 0.669, 0.6639, 0.0152], ["N", 0.8337, 0.0047, 0.0135], ["N", 0.6724, 0.1725, 0.0109], ["N", 0.833, 0.5033, 0.0091], ["N", 0.0095, 0.8332, 0.0143], ["N", 0.0042, 0.3314, 0.0127], ["Ga", 0.1661, 0.6664, 0.0488], ["Ga", 0.3307, 0.999, 0.0494], ["Ga", 0.1662, 0.1658, 0.049], ["Ga", 0.3335, 0.5006, 0.0488], ["Ga", 0.5013, 0.8302, 0.0498], ["Ga", 0.499, 0.3333, 0.0485], ["Ga", 0.6665, 0.6658, 0.051], ["Ga", 0.8332, 0.0012, 0.0502], ["Ga", 0.6703, 0.1704, 0.0495], ["Ga", 0.8335, 0.5005, 0.0482], ["Ga", 0.0016, 0.8331, 0.0505], ["Ga", 0.0011, 0.3333, 0.0493], ["N", 0.0, 0.5, 0.0615], ["N", 0.1667, 0.8333, 0.0615], ["N", 0.0, 0.0, 0.0615], ["N", 0.1667, 0.3333, 0.0615], ["N", 0.3333, 0.6667, 0.0615], ["N", 0.3333, 0.1667, 0.0615], ["N", 0.5, 0.5, 0.0615], ["N", 0.6667, 0.8333, 0.0615], ["N", 0.5, 0.0, 0.0615], ["N", 0.6667, 0.3333, 0.0615], ["N", 0.8333, 0.6667, 0.0615], ["N", 0.8333, 0.1667, 0.0615], ["Ga", 0.0, 0.5, 0.0987], ["Ga", 0.1667, 0.8333, 0.0987], ["Ga", 0.0, 0.0, 0.0987], ["Ga", 0.1667, 0.3333, 0.0987], ["Ga", 0.3333, 0.6667, 0.0987], ["Ga", 0.3333, 0.1667, 0.0987], ["Ga", 0.5, 0.5, 0.0987], ["Ga", 0.6667, 0.8333, 0.0987], ["Ga", 0.5, 0.0, 0.0987], ["Ga", 0.6667, 0.3333, 0.0987], ["Ga", 0.8333, 0.6667, 0.0987], ["Ga", 0.8333, 0.1667, 0.0987], ["N", 0.1667, 0.6667, 0.1109], ["N", 0.3333, 1.0, 0.1109], ["N", 0.1667, 0.1667, 0.1109], ["N", 0.3333, 0.5, 0.1109], ["N", 0.5, 0.8333, 0.1109], ["N", 0.5, 0.3333, 0.1109], ["N", 0.6667, 0.6667, 0.1109], ["N", 0.8333, 1.0, 0.1109], ["N", 0.6667, 0.1667, 0.1109], ["N", 0.8333, 0.5, 0.1109], ["N", 0.0, 0.8333, 0.1109], ["N", 1.0, 0.3333, 0.1109], ["Ga", 0.1667, 0.6667, 0.1481], ["Ga", 0.3333, 1.0, 0.1481], ["Ga", 0.1667, 0.1667, 0.1481], ["Ga", 0.3333, 0.5, 0.1481], ["Ga", 0.5, 0.8333, 0.1481], ["Ga", 0.5, 0.3333, 0.1481], ["Ga", 0.6667, 0.6667, 0.1481], ["Ga", 0.8333, 1.0, 0.1481], ["Ga", 0.6667, 0.1667, 0.1481], ["Ga", 0.8333, 0.5, 0.1481], ["Ga", 0.0, 0.8333, 0.1481], ["Ga", 1.0, 0.3333, 0.1481], ["N", 0.0, 0.5, 0.1603], ["N", 0.1667, 0.8333, 0.1603], ["N", 0.0, 0.0, 0.1603], ["N", 0.1667, 0.3333, 0.1603], ["N", 0.3333, 0.6667, 0.1603], ["N", 0.3333, 0.1667, 0.1603], ["N", 0.5, 0.5, 0.1603], ["N", 0.6667, 0.8333, 0.1603], ["N", 0.5, 0.0, 0.1603], ["N", 0.6667, 0.3333, 0.1603], ["N", 0.8333, 0.6667, 0.1603], ["N", 0.8333, 0.1667, 0.1603], ["Ga", 0.0, 0.5, 0.1975], ["Ga", 0.1667, 0.8333, 0.1975], ["Ga", 0.0, 0.0, 0.1975], ["Ga", 0.1667, 0.3333, 0.1975], ["Ga", 0.3333, 0.6667, 0.1975], ["Ga", 0.3333, 0.1667, 0.1975], ["Ga", 0.5, 0.5, 0.1975], ["Ga", 0.6667, 0.8333, 0.1975], ["Ga", 0.5, 0.0, 0.1975], ["Ga", 0.6667, 0.3333, 0.1975], ["Ga", 0.8333, 0.6667, 0.1975], ["Ga", 0.8333, 0.1667, 0.1975], ["N", 0.1667, 0.6667, 0.2096], ["N", 0.3333, 1.0, 0.2096], ["N", 0.1667, 0.1667, 0.2096], ["N", 0.3333, 0.5, 0.2096], ["N", 0.5, 0.8333, 0.2096], ["N", 0.5, 0.3333, 0.2096], ["N", 0.6667, 0.6667, 0.2096], ["N", 0.8333, 1.0, 0.2096], ["N", 0.6667, 0.1667, 0.2096], ["N", 0.8333, 0.5, 0.2096], ["N", 0.0, 0.8333, 0.2096], ["N", 1.0, 0.3333, 0.2096], ["H", 0.3333, 1.0, 0.229], ["H", 0.1667, 0.1667, 0.229], ["H", 0.3333, 0.5, 0.229], ["H", 0.5, 0.8333, 0.229], ["H", 0.6667, 0.6667, 0.229], ["H", 0.6667, 0.1667, 0.229], ["H", 0.8333, 0.5, 0.229], ["H", 0.0, 0.8333, 0.229], ["H", 1.0, 0.3333, 0.229], ["O", 0.8194, 0.1449, 0.568], ["Sr", 0.2648, 0.214, 0.6706], ["O", 0.1734, 0.3571, 0.7001], ["Sr", 0.4468, 0.1501, 0.5909], ["O", 0.9812, 0.1973, 0.8575], ["O", 0.4147, 0.3404, 0.7532], ["Sr", 0.6389, 0.9649, 0.594], ["Sr", 0.778, 0.6723, 0.9337], ["O", 0.8342, 0.4391, 0.845], ["Sr", 0.1024, 0.7317, 0.5912], ["Sr", 0.3084, 0.5647, 0.6599], ["O", 0.1253, 0.8202, 0.9636], ["Sr", 0.0692, 0.7753, 0.8849], ["Sr", 0.8938, 0.9454, 0.8631], ["O", 0.3101, 0.1302, 0.9642], ["Sr", 0.6783, 0.5928, 0.6687], ["O", 0.0396, 0.4014, 0.7578], ["Sr", 0.7107, 0.4402, 0.8826], ["Sr", 0.5477, 0.1287, 0.7895], ["Sr", 0.3613, 0.91, 0.6484], ["O", 0.6519, 0.3469, 0.5711], ["Sr", 0.3804, 0.49, 0.8815], ["O", 0.9707, 0.1424, 0.6668], ["Al", 0.2878, 0.6364, 0.8398], ["O", 0.2072, 0.7141, 0.8572], ["Sr", 0.024, 0.4294, 0.8805], ["O", 0.2658, 0.9576, 0.9078], ["O", 0.898, 0.3321, 0.694], ["O", 0.9126, 0.7005, 0.5658], ["Sr", 0.3177, 0.0895, 0.8632], ["O", 0.9172, 0.1178, 0.7205], ["Sr", 0.1405, 0.6435, 0.9374], ["Sr", 0.4344, 0.8459, 0.7154], ["Sr", 0.9154, 0.6606, 0.755], ["O", 0.6676, 0.6127, 0.746], ["O", 0.5301, 0.687, 0.6824], ["O", 0.5644, 0.0907, 0.6223], ["O", 0.6978, 0.3674, 0.7523], ["O", 0.9091, 0.881, 0.9083], ["O", 0.5019, 0.3795, 0.6845], ["Sr", 0.0975, 0.5237, 0.7158], ["O", 0.7212, 0.8336, 0.5699], ["O", 0.5637, 0.5036, 0.9091], ["O", 0.0096, 0.4559, 0.9653], ["O", 0.2914, 0.2863, 0.8507], ["Sr", 0.9724, 0.38, 0.8043], ["Sr", 0.1493, 0.2176, 0.7406], ["Al", 0.1365, 0.2822, 0.8399], ["O", 0.857, 0.6518, 0.6283], ["Sr", 0.1013, 0.9913, 0.9391], ["O", 0.2407, 0.0989, 0.7134], ["Sr", 0.8153, 0.6118, 0.819], ["O", 0.7545, 0.8081, 0.8141], ["Al", 0.9878, 0.2356, 0.6948], ["O", 0.5601, 0.9287, 0.9268], ["O", 0.2251, 0.6655, 0.6229], ["O", 0.005, 0.3112, 0.9209], ["O", 0.6874, 0.9594, 0.8702], ["O", 0.3417, 0.7347, 0.9664], ["O", 0.4689, 0.978, 0.5681], ["O", 0.3469, 0.712, 0.8092], ["Sr", 0.9268, 0.0162, 0.7939], ["Sr", 0.5001, 0.2078, 0.7151], ["O", 0.4848, 0.0295, 0.7474], ["O", 0.0839, 0.912, 0.8497], ["Sr", 0.4466, 0.5151, 0.7176], ["O", 0.0129, 0.6465, 0.7942], ["O", 0.5058, 0.0349, 0.6847], ["O", 0.1131, 0.2445, 0.8069], ["O", 0.196, 0.3351, 0.6339], ["Al", 0.0109, 0.2263, 0.6362], ["Sr", 0.2187, 0.6395, 0.7704], ["Sr", 0.9481, 0.9015, 0.6469], ["O", 0.1679, 0.4567, 0.8412], ["Sr", 0.2046, 0.8481, 0.8192], ["O", 0.2931, 0.6123, 0.9076], ["O", 0.3067, 0.0683, 0.7956], ["O", 0.9797, 0.9218, 0.7561], ["Sr", 0.2458, 0.4735, 0.5933], ["O", 0.8929, 0.7736, 0.6881], ["O", 0.7303, 0.2498, 0.8943], ["Sr", 0.0077, 0.5657, 0.6499], ["O", 0.4681, 0.5161, 0.5714], ["Sr", 0.4373, 0.8538, 0.8847], ["Sr", 0.8442, 0.3358, 0.5915], ["Sr", 0.5864, 0.8738, 0.8295], ["O", 0.6238, 0.3199, 0.9631], ["Sr", 0.5627, 0.6764, 0.7812], ["O", 0.1859, 0.975, 0.651], ["Sr", 0.1362, 0.8648, 0.6956], ["Sr", 0.8184, 0.8651, 0.7211], ["Sr", 0.235, 0.9803, 0.7541], ["O", 0.9088, 0.5696, 0.9118], ["O", 0.4102, 0.666, 0.7456], ["O", 0.9301, 0.3306, 0.6333], ["Sr", 0.8046, 0.2247, 0.7457], ["O", 0.7743, 0.1372, 0.7952], ["O", 0.5496, 0.5704, 0.9673], ["Sr", 0.7319, 0.1779, 0.8516], ["O", 0.4448, 0.6753, 0.8546], ["O", 0.2065, 0.6897, 0.6804], ["Sr", 0.7046, 0.6111, 0.5889], ["O", 0.1847, 0.3242, 0.9648], ["O", 0.0529, 0.5163, 0.57], ["Sr", 0.3513, 0.2932, 0.8025], ["O", 0.8406, 0.8311, 0.9773], ["O", 0.1459, 0.7454, 0.7359], ["O", 0.149, 0.2779, 0.5669], ["O", 0.4816, 0.0388, 0.8402], ["O", 0.9186, 0.0686, 0.6182], ["O", 0.6001, 0.477, 0.7938], ["Al", 0.5964, 0.4416, 0.7607], ["Sr", 0.4359, 0.3559, 0.9458], ["Sr", 0.7982, 0.3396, 0.9359], ["O", 0.8708, 0.1684, 0.9644], ["Sr", 0.4016, 0.9811, 0.9465], ["O", 0.2046, 0.0017, 0.5598], ["Sr", 0.4805, 0.6962, 0.9378], ["Sr", 0.7881, 0.0597, 0.9115], ["Sr", 0.9768, 0.0467, 0.5777], ["Sr", 0.7164, 0.165, 0.6609], ["Al", 0.0319, 0.313, 0.9532]]}, "structure_after_r2scan": {"lattice_angstrom": [[9.567, 5.524, 0.0], [-9.567, 5.524, 0.0], [0.0, 0.0, 52.61]], "sites_fractional": [["Ga", 0.0108, 0.5055, 0.535], ["Ga", 0.1746, 0.8631, 0.5312], ["Ga", 0.0013, 0.0003, 0.5239], ["Ga", 0.1604, 0.3273, 0.5344], ["Ga", 0.3353, 0.6702, 0.5278], ["Ga", 0.3173, 0.1501, 0.5322], ["Ga", 0.4914, 0.4983, 0.5377], ["Ga", 0.6763, 0.8286, 0.537], ["Ga", 0.4984, 0.996, 0.5346], ["Ga", 0.6617, 0.3339, 0.5359], ["Ga", 0.8467, 0.6668, 0.5349], ["Ga", 0.8303, 0.1691, 0.5339], ["N", 0.1716, 0.6832, 0.5222], ["N", 0.3454, 0.0053, 0.5179], ["N", 0.1665, 0.1684, 0.5186], ["N", 0.3274, 0.4984, 0.5215], ["N", 0.5095, 0.8325, 0.5221], ["N", 0.4889, 0.3288, 0.5237], ["N", 0.6701, 0.6598, 0.5233], ["N", 0.8325, 0.0005, 0.5211], ["N", 0.6625, 0.1667, 0.522], ["N", 0.8369, 0.4959, 0.5223], ["N", 0.9996, 0.8331, 0.5186], ["N", 0.9996, 0.3347, 0.5212], ["Ga", 0.1655, 0.6682, 0.4839], ["Ga", 0.3358, 0.0012, 0.4824], ["Ga", 0.1693, 0.1696, 0.4823], ["Ga", 0.3332, 0.498, 0.4841], ["Ga", 0.5034, 0.8355, 0.4843], ["Ga", 0.499, 0.3332, 0.4856], ["Ga", 0.667, 0.6652, 0.4858], ["Ga", 0.8299, 0.0001, 0.4836], ["Ga", 0.6655, 0.1674, 0.485], ["Ga", 0.8332, 0.4984, 0.4851], ["Ga", 0.9989, 0.8303, 0.4821], ["Ga", 0.9998, 0.3334, 0.4846], ["N", 0.0, 0.5, 0.4718], ["N", 0.1667, 0.8333, 0.4718], ["N", 0.0, 0.0, 0.4718], ["N", 0.1667, 0.3333, 0.4718], ["N", 0.3333, 0.6667, 0.4718], ["N", 0.3333, 0.1667, 0.4718], ["N", 0.5, 0.5, 0.4718], ["N", 0.6667, 0.8333, 0.4718], ["N", 0.5, 0.0, 0.4718], ["N", 0.6667, 0.3333, 0.4718], ["N", 0.8333, 0.6667, 0.4718], ["N", 0.8333, 0.1667, 0.4718], ["Ga", 0.0, 0.5, 0.4346], ["Ga", 0.1667, 0.8333, 0.4346], ["Ga", 0.0, 0.0, 0.4346], ["Ga", 0.1667, 0.3333, 0.4346], ["Ga", 0.3333, 0.6667, 0.4346], ["Ga", 0.3333, 0.1667, 0.4346], ["Ga", 0.5, 0.5, 0.4346], ["Ga", 0.6667, 0.8333, 0.4346], ["Ga", 0.5, 0.0, 0.4346], ["Ga", 0.6667, 0.3333, 0.4346], ["Ga", 0.8333, 0.6667, 0.4346], ["Ga", 0.8333, 0.1667, 0.4346], ["N", 0.1667, 0.6667, 0.4224], ["N", 0.3333, 1.0, 0.4224], ["N", 0.1667, 0.1667, 0.4224], ["N", 0.3333, 0.5, 0.4224], ["N", 0.5, 0.8333, 0.4224], ["N", 0.5, 0.3333, 0.4224], ["N", 0.6667, 0.6667, 0.4224], ["N", 0.8333, 1.0, 0.4224], ["N", 0.6667, 0.1667, 0.4224], ["N", 0.8333, 0.5, 0.4224], ["N", 0.0, 0.8333, 0.4224], ["N", 1.0, 0.3333, 0.4224], ["Ga", 0.1667, 0.6667, 0.3852], ["Ga", 0.3333, 1.0, 0.3852], ["Ga", 0.1667, 0.1667, 0.3852], ["Ga", 0.3333, 0.5, 0.3852], ["Ga", 0.5, 0.8333, 0.3852], ["Ga", 0.5, 0.3333, 0.3852], ["Ga", 0.6667, 0.6667, 0.3852], ["Ga", 0.8333, 1.0, 0.3852], ["Ga", 0.6667, 0.1667, 0.3852], ["Ga", 0.8333, 0.5, 0.3852], ["Ga", 0.0, 0.8333, 0.3852], ["Ga", 1.0, 0.3333, 0.3852], ["N", 0.0, 0.5, 0.373], ["N", 0.1667, 0.8333, 0.373], ["N", 0.0, 0.0, 0.373], ["N", 0.1667, 0.3333, 0.373], ["N", 0.3333, 0.6667, 0.373], ["N", 0.3333, 0.1667, 0.373], ["N", 0.5, 0.5, 0.373], ["N", 0.6667, 0.8333, 0.373], ["N", 0.5, 0.0, 0.373], ["N", 0.6667, 0.3333, 0.373], ["N", 0.8333, 0.6667, 0.373], ["N", 0.8333, 0.1667, 0.373], ["Ga", 0.0, 0.5, 0.3358], ["Ga", 0.1667, 0.8333, 0.3358], ["Ga", 0.0, 0.0, 0.3358], ["Ga", 0.1667, 0.3333, 0.3358], ["Ga", 0.3333, 0.6667, 0.3358], ["Ga", 0.3333, 0.1667, 0.3358], ["Ga", 0.5, 0.5, 0.3358], ["Ga", 0.6667, 0.8333, 0.3358], ["Ga", 0.5, 0.0, 0.3358], ["Ga", 0.6667, 0.3333, 0.3358], ["Ga", 0.8333, 0.6667, 0.3358], ["Ga", 0.8333, 0.1667, 0.3358], ["N", 0.1667, 0.6667, 0.3237], ["N", 0.3333, 1.0, 0.3237], ["N", 0.1667, 0.1667, 0.3237], ["N", 0.3333, 0.5, 0.3237], ["N", 0.5, 0.8333, 0.3237], ["N", 0.5, 0.3333, 0.3237], ["N", 0.6667, 0.6667, 0.3237], ["N", 0.8333, 1.0, 0.3237], ["N", 0.6667, 0.1667, 0.3237], ["N", 0.8333, 0.5, 0.3237], ["N", 0.0, 0.8333, 0.3237], ["N", 1.0, 0.3333, 0.3237], ["H", 0.3333, 1.0, 0.3043], ["H", 0.1667, 0.1667, 0.3043], ["H", 0.3333, 0.5, 0.3043], ["H", 0.5, 0.8333, 0.3043], ["H", 0.6667, 0.6667, 0.3043], ["H", 0.6667, 0.1667, 0.3043], ["H", 0.8333, 0.5, 0.3043], ["H", 0.0, 0.8333, 0.3043], ["H", 1.0, 0.3333, 0.3043], ["Ga", 0.0001, 0.4951, 0.9997], ["Ga", 0.1612, 0.8265, 0.9973], ["Ga", 0.9853, 0.9842, 0.002], ["Ga", 0.1694, 0.3313, 0.9997], ["Ga", 0.3322, 0.6724, 0.998], ["Ga", 0.3268, 0.1599, 0.9981], ["Ga", 0.5038, 0.5122, 0.0003], ["Ga", 0.685, 0.8288, 0.0003], ["Ga", 0.5054, 0.9977, 0.0064], ["Ga", 0.6574, 0.3399, 0.9972], ["Ga", 0.8377, 0.6828, 0.0017], ["Ga", 0.8377, 0.1683, 0.9989], ["N", 0.1634, 0.6648, 0.012], ["N", 0.3341, 0.9944, 0.0111], ["N", 0.1591, 0.1573, 0.0113], ["N", 0.3316, 0.5043, 0.0116], ["N", 0.5117, 0.832, 0.0114], ["N", 0.4901, 0.3333, 0.0115], ["N", 0.6688, 0.6646, 0.0153], ["N", 0.8313, 0.0037, 0.0134], ["N", 0.6693, 0.1735, 0.0106], ["N", 0.8325, 0.5049, 0.0098], ["N", 0.008, 0.8346, 0.0144], ["N", 0.0018, 0.3312, 0.0129], ["Ga", 0.1659, 0.6665, 0.0486], ["Ga", 0.3307, 0.999, 0.0491], ["Ga", 0.1657, 0.1657, 0.0487], ["Ga", 0.3328, 0.5006, 0.0486], ["Ga", 0.5014, 0.8304, 0.0494], ["Ga", 0.4984, 0.3335, 0.0484], ["Ga", 0.6666, 0.666, 0.0509], ["Ga", 0.8329, 0.0009, 0.0499], ["Ga", 0.6696, 0.1702, 0.049], ["Ga", 0.8335, 0.501, 0.0481], ["Ga", 0.0015, 0.8333, 0.0504], ["Ga", 0.001, 0.3334, 0.0492], ["N", 0.0, 0.5, 0.0615], ["N", 0.1667, 0.8333, 0.0615], ["N", 0.0, 0.0, 0.0615], ["N", 0.1667, 0.3333, 0.0615], ["N", 0.3333, 0.6667, 0.0615], ["N", 0.3333, 0.1667, 0.0615], ["N", 0.5, 0.5, 0.0615], ["N", 0.6667, 0.8333, 0.0615], ["N", 0.5, 0.0, 0.0615], ["N", 0.6667, 0.3333, 0.0615], ["N", 0.8333, 0.6667, 0.0615], ["N", 0.8333, 0.1667, 0.0615], ["Ga", 0.0, 0.5, 0.0987], ["Ga", 0.1667, 0.8333, 0.0987], ["Ga", 0.0, 0.0, 0.0987], ["Ga", 0.1667, 0.3333, 0.0987], ["Ga", 0.3333, 0.6667, 0.0987], ["Ga", 0.3333, 0.1667, 0.0987], ["Ga", 0.5, 0.5, 0.0987], ["Ga", 0.6667, 0.8333, 0.0987], ["Ga", 0.5, 0.0, 0.0987], ["Ga", 0.6667, 0.3333, 0.0987], ["Ga", 0.8333, 0.6667, 0.0987], ["Ga", 0.8333, 0.1667, 0.0987], ["N", 0.1667, 0.6667, 0.1109], ["N", 0.3333, 1.0, 0.1109], ["N", 0.1667, 0.1667, 0.1109], ["N", 0.3333, 0.5, 0.1109], ["N", 0.5, 0.8333, 0.1109], ["N", 0.5, 0.3333, 0.1109], ["N", 0.6667, 0.6667, 0.1109], ["N", 0.8333, 1.0, 0.1109], ["N", 0.6667, 0.1667, 0.1109], ["N", 0.8333, 0.5, 0.1109], ["N", 0.0, 0.8333, 0.1109], ["N", 1.0, 0.3333, 0.1109], ["Ga", 0.1667, 0.6667, 0.1481], ["Ga", 0.3333, 1.0, 0.1481], ["Ga", 0.1667, 0.1667, 0.1481], ["Ga", 0.3333, 0.5, 0.1481], ["Ga", 0.5, 0.8333, 0.1481], ["Ga", 0.5, 0.3333, 0.1481], ["Ga", 0.6667, 0.6667, 0.1481], ["Ga", 0.8333, 1.0, 0.1481], ["Ga", 0.6667, 0.1667, 0.1481], ["Ga", 0.8333, 0.5, 0.1481], ["Ga", 0.0, 0.8333, 0.1481], ["Ga", 1.0, 0.3333, 0.1481], ["N", 0.0, 0.5, 0.1603], ["N", 0.1667, 0.8333, 0.1603], ["N", 0.0, 0.0, 0.1603], ["N", 0.1667, 0.3333, 0.1603], ["N", 0.3333, 0.6667, 0.1603], ["N", 0.3333, 0.1667, 0.1603], ["N", 0.5, 0.5, 0.1603], ["N", 0.6667, 0.8333, 0.1603], ["N", 0.5, 0.0, 0.1603], ["N", 0.6667, 0.3333, 0.1603], ["N", 0.8333, 0.6667, 0.1603], ["N", 0.8333, 0.1667, 0.1603], ["Ga", 0.0, 0.5, 0.1975], ["Ga", 0.1667, 0.8333, 0.1975], ["Ga", 0.0, 0.0, 0.1975], ["Ga", 0.1667, 0.3333, 0.1975], ["Ga", 0.3333, 0.6667, 0.1975], ["Ga", 0.3333, 0.1667, 0.1975], ["Ga", 0.5, 0.5, 0.1975], ["Ga", 0.6667, 0.8333, 0.1975], ["Ga", 0.5, 0.0, 0.1975], ["Ga", 0.6667, 0.3333, 0.1975], ["Ga", 0.8333, 0.6667, 0.1975], ["Ga", 0.8333, 0.1667, 0.1975], ["N", 0.1667, 0.6667, 0.2096], ["N", 0.3333, 1.0, 0.2096], ["N", 0.1667, 0.1667, 0.2096], ["N", 0.3333, 0.5, 0.2096], ["N", 0.5, 0.8333, 0.2096], ["N", 0.5, 0.3333, 0.2096], ["N", 0.6667, 0.6667, 0.2096], ["N", 0.8333, 1.0, 0.2096], ["N", 0.6667, 0.1667, 0.2096], ["N", 0.8333, 0.5, 0.2096], ["N", 0.0, 0.8333, 0.2096], ["N", 1.0, 0.3333, 0.2096], ["H", 0.3333, 1.0, 0.229], ["H", 0.1667, 0.1667, 0.229], ["H", 0.3333, 0.5, 0.229], ["H", 0.5, 0.8333, 0.229], ["H", 0.6667, 0.6667, 0.229], ["H", 0.6667, 0.1667, 0.229], ["H", 0.8333, 0.5, 0.229], ["H", 0.0, 0.8333, 0.229], ["H", 1.0, 0.3333, 0.229], ["O", 0.8185, 0.1544, 0.5681], ["Sr", 0.2303, 0.2175, 0.6723], ["O", 0.1336, 0.3614, 0.7001], ["Sr", 0.443, 0.1517, 0.5897], ["O", 0.9517, 0.1916, 0.8589], ["O", 0.3835, 0.3469, 0.7544], ["Sr", 0.6397, 0.9781, 0.5962], ["Sr", 0.764, 0.6722, 0.9343], ["O", 0.8104, 0.4453, 0.8465], ["Sr", 0.1541, 0.7566, 0.5845], ["Sr", 0.2601, 0.5615, 0.6613], ["O", 0.1197, 0.8243, 0.9637], ["Sr", 0.0419, 0.7721, 0.8844], ["Sr", 0.8612, 0.9368, 0.8616], ["O", 0.3074, 0.1342, 0.964], ["Sr", 0.6402, 0.6024, 0.6704], ["O", 0.0168, 0.4034, 0.7571], ["Sr", 0.6849, 0.4379, 0.8837], ["Sr", 0.5226, 0.1381, 0.7901], ["Sr", 0.3291, 0.9147, 0.65], ["O", 0.6507, 0.3427, 0.5706], ["Sr", 0.3521, 0.4891, 0.8819], ["O", 0.9319, 0.1492, 0.6672], ["Al", 0.2601, 0.6336, 0.8403], ["O", 0.1862, 0.7192, 0.8571], ["Sr", 0.9896, 0.4258, 0.8803], ["O", 0.2431, 0.9571, 0.9071], ["O", 0.8496, 0.3217, 0.6971], ["O", 0.9159, 0.6916, 0.5673], ["Sr", 0.2848, 0.0808, 0.8606], ["O", 0.8846, 0.1163, 0.7217], ["Sr", 0.1272, 0.6424, 0.937], ["Sr", 0.4051, 0.8549, 0.7165], ["Sr", 0.8867, 0.6686, 0.756], ["O", 0.6369, 0.6141, 0.747], ["O", 0.4806, 0.6866, 0.6826], ["O", 0.5349, 0.0839, 0.6227], ["O", 0.6635, 0.3663, 0.7533], ["O", 0.892, 0.8786, 0.9081], ["O", 0.4656, 0.3823, 0.6851], ["Sr", 0.0506, 0.526, 0.715], ["O", 0.7212, 0.8428, 0.5706], ["O", 0.5436, 0.5107, 0.9098], ["O", 0.0019, 0.456, 0.9657], ["O", 0.2601, 0.2809, 0.8517], ["Sr", 0.9516, 0.3863, 0.8038], ["Sr", 0.1169, 0.2254, 0.7414], ["Al", 0.1061, 0.2795, 0.8411], ["O", 0.7989, 0.6624, 0.6321], ["Sr", 0.0893, 0.993, 0.9379], ["O", 0.212, 0.106, 0.7143], ["Sr", 0.7912, 0.6151, 0.8197], ["O", 0.7258, 0.8115, 0.8145], ["Al", 0.948, 0.2346, 0.6962], ["O", 0.5499, 0.9375, 0.926], ["O", 0.2052, 0.6763, 0.6217], ["O", 0.9956, 0.3151, 0.9209], ["O", 0.6608, 0.9599, 0.8693], ["O", 0.335, 0.7384, 0.9664], ["O", 0.4499, 0.9591, 0.568], ["O", 0.3132, 0.7015, 0.8091], ["Sr", 0.8956, 0.0209, 0.7943], ["Sr", 0.4712, 0.2158, 0.7162], ["O", 0.4564, 0.0361, 0.748], ["O", 0.0469, 0.8991, 0.8483], ["Sr", 0.4147, 0.5212, 0.719], ["O", 0.9847, 0.6424, 0.7941], ["O", 0.4719, 0.0433, 0.6852], ["O", 0.0837, 0.2457, 0.8081], ["O", 0.1613, 0.3377, 0.634], ["Al", 0.9769, 0.2378, 0.6373], ["Sr", 0.1936, 0.6424, 0.7693], ["Sr", 0.9081, 0.9129, 0.6494], ["O", 0.1399, 0.4546, 0.8432], ["Sr", 0.1737, 0.8404, 0.8183], ["O", 0.2846, 0.6251, 0.9084], ["O", 0.2785, 0.069, 0.7971], ["O", 0.9527, 0.9247, 0.757], ["Sr", 0.2447, 0.4712, 0.5939], ["O", 0.8542, 0.7857, 0.6901], ["O", 0.7199, 0.2546, 0.8943], ["Sr", 0.9808, 0.5994, 0.6459], ["O", 0.4674, 0.5183, 0.5712], ["Sr", 0.4163, 0.8573, 0.8845], ["Sr", 0.8563, 0.3573, 0.5899], ["Sr", 0.5535, 0.8745, 0.8291], ["O", 0.6275, 0.3471, 0.9637], ["Sr", 0.5291, 0.6729, 0.7829], ["O", 0.1458, 0.9739, 0.6523], ["Sr", 0.0972, 0.8699, 0.697], ["Sr", 0.7786, 0.8667, 0.7245], ["Sr", 0.2082, 0.9873, 0.7551], ["O", 0.8904, 0.567, 0.9125], ["O", 0.3965, 0.6841, 0.7464], ["O", 0.9037, 0.3495, 0.6343], ["Sr", 0.7731, 0.2268, 0.7464], ["O", 0.7508, 0.1468, 0.7955], ["O", 0.5398, 0.5806, 0.9679], ["Sr", 0.7079, 0.18, 0.8508], ["O", 0.4185, 0.6743, 0.8547], ["O", 0.1578, 0.6917, 0.6792], ["Sr", 0.703, 0.6224, 0.5899], ["O", 0.176, 0.3239, 0.9646], ["O", 0.0735, 0.5216, 0.568], ["Sr", 0.3214, 0.2945, 0.8036], ["O", 0.8387, 0.8311, 0.9771], ["O", 0.1181, 0.7511, 0.7361], ["O", 0.1494, 0.2765, 0.5671], ["O", 0.4604, 0.0417, 0.8396], ["O", 0.885, 0.083, 0.6184], ["O", 0.5719, 0.4771, 0.795], ["Al", 0.5661, 0.4439, 0.7619], ["Sr", 0.4265, 0.3635, 0.9462], ["Sr", 0.7865, 0.3371, 0.9362], ["O", 0.8638, 0.1685, 0.9646], ["Sr", 0.3827, 0.9772, 0.9453], ["O", 0.2052, 0.004, 0.5586], ["Sr", 0.4752, 0.705, 0.9365], ["Sr", 0.7763, 0.0642, 0.9092], ["Sr", 0.9712, 0.0548, 0.5808], ["Sr", 0.6815, 0.1844, 0.6622], ["Al", 0.0229, 0.3135, 0.953]]}, "definitions": "The barrier for holes is the channel's valence edge less the insulator's, and that for electrons is the insulator's conduction edge less the channel's. By our own rule, the glass's valence edge passes over one filled level for every 20 anions, which in oxides usually puts it 0.2 to 0.7 eV under the highest, and with nitrogen can put it further. Its conduction edge passes over up to as many empty levels that are spread over fewer than ten atoms.", "run_times": ["r²SCAN and HSE06 on the channel's crystal (4 atoms): 11 s on 16 vCPUs (Intel Xeon).", "melt, quench and vibrations of the glass with PET-MAD, 6 runs (113 atoms): 2,340 to 8,472 s each on 4 vCPUs (AMD EPYC).", "r²SCAN relaxation of the glass in the DFT code, 6 runs (113 atoms): 171 to 384 s each on 16 vCPUs (AMD EPYC, Intel Xeon).", "levels of the glass in the DFT code, once with HSE06 and twice with dielectric-dependent PBE0, 6 runs (113 atoms): 332 to 645 s each on 16 vCPUs (AMD EPYC, Intel Xeon).", "melt and quench of the insulator on the channel with PET-MAD, 10 runs (290 atoms): 685 to 2,175 s each on 16 vCPUs (AMD EPYC, Intel Xeon).", "r²SCAN relaxation of the stack in the DFT code, 10 runs (380 atoms): 711 to 2,630 s each on 16 vCPUs (Intel Xeon)."]}